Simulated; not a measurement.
{"material": "amorphous Hf₇₇Si₁₅Zr₈ oxynitride with 42% N", "nominal_atomic_percent": {"Hf": 29.02, "N": 26.17, "O": 36.14, "Si": 5.65, "Zr": 3.02}, "how_its_cells_were_made": "The learned potential PET-MAD-S 1.6 cooled 6 melts of about 100 atoms (starting temperature 4200 to 4500 K) at 93 to 99 K/ps, with its pressure corrected to DFT's, to 45% of their starting temperature, and then to 300 K in a few ps. VASP, in r²SCAN+rVV10 without spin, then relaxed each glass's atoms and volume at 0 K. Springs kept the hot anions from pairing. So fast a quench leaves more disorder than a real glass has, and the composition may really crystallise or unmix.", "cell": "Number 1 of 6. One cell's values scatter about the glass's.", "atoms_in_the_cell": {"Hf": 29, "N": 26, "O": 37, "Si": 6, "Zr": 3}, "structure": {"method": "A learned potential's quench, last relaxed in r²SCAN+rVV10 by our DFT code.", "cubic_cell_side_angstrom": 10.85, "positions_angstrom": {"Hf": [[1.47, 2.17, 8.71], [6.97, 2.81, 8.71], [4.73, 3.37, 6.37], [4.28, 4.71, 9.45], [7.46, 7.53, 7.52], [9.12, 4.86, 2.43], [9.5, 8.28, 2.34], [1.2, 5.32, 0.04], [1.88, 8.08, 2.1], [3.49, 5.16, 3.68], [0.73, 6.85, 4.71], [4.72, 0.72, 9.5], [0.2, 10.64, 4.1], [7.38, 1.46, 2.34], [2.52, 0.35, 0.75], [7.78, 10.19, 4.78], [10.36, 10.63, 7.61], [10.36, 10.64, 0.45], [1.11, 2.79, 2.65], [5.42, 8.9, 2.83], [9.05, 7.11, 10.35], [1.9, 1.97, 5.69], [4.33, 2.85, 1.1], [9.93, 2.78, 0.16], [2.36, 9.7, 6.74], [9.96, 4.51, 8.11], [9.37, 2.14, 5.5], [5.19, 0.05, 6.29], [3.95, 0.66, 3.62]], "N": [[5.43, 5.83, 10.57], [9.72, 10.74, 5.63], [5.68, 10.42, 4.21], [7.93, 1.31, 4.23], [2.83, 1.51, 10.02], [1.86, 6.26, 3.17], [8.85, 9.08, 0.34], [4.69, 4.48, 2.24], [7.73, 8.36, 3.67], [0.45, 8.56, 3.59], [0.05, 4.24, 1.5], [0.42, 3.75, 9.65], [0.37, 1.46, 1.23], [5.49, 2.67, 10.18], [2.16, 0.01, 4.8], [2.84, 6.11, 8.86], [8.27, 6.13, 1.07], [2.25, 7.45, 6.01], [0.18, 1.93, 4.27], [2.87, 1.76, 2.18], [1.35, 0.64, 7.28], [4.85, 7.05, 3.62], [4.1, 1.7, 5.34], [6.76, 10.63, 9.59], [6.96, 9.79, 6.7], [7.81, 6.27, 5.85]], "O": [[5.68, 4.23, 8.01], [2.94, 4.21, 0.13], [8.37, 3.15, 1.69], [0.4, 8.89, 7.15], [1.2, 9.62, 0.79], [9.59, 6.53, 3.76], [2.27, 3.59, 4.22], [0.01, 6.33, 9.47], [8.3, 3.71, 6.95], [10.81, 2.88, 6.99], [4.16, 9.18, 5.92], [7.12, 7.76, 9.59], [9.7, 10.32, 2.54], [10.8, 7.21, 1.13], [10.66, 0.78, 9.52], [5.58, 7.14, 7.36], [6.35, 3.82, 5.31], [8.84, 9.27, 8.3], [5.77, 1.63, 7.53], [5.48, 1.85, 2.47], [8.66, 3.47, 9.54], [8.51, 0.9, 0.44], [2.16, 8.65, 8.87], [4.53, 8.3, 9.76], [8.45, 1.02, 7.82], [4.41, 10.75, 0.41], [0.05, 5.78, 6.63], [8.62, 6.14, 8.49], [8.94, 4.0, 4.55], [2.53, 7.16, 0.35], [3.91, 10.64, 7.86], [5.92, 7.93, 1.09], [2.85, 3.08, 7.42], [4.01, 5.13, 5.65], [7.3, 5.57, 3.43], [6.81, 10.39, 1.64], [3.43, 9.5, 2.53]], "Si": [[7.98, 6.81, 4.28], [7.75, 4.54, 5.6], [7.6, 10.3, 0.2], [5.75, 7.45, 10.37], [3.08, 7.6, 9.7], [7.65, 10.45, 8.15]], "Zr": [[1.21, 7.01, 7.78], [4.36, 7.19, 5.8], [6.02, 5.92, 1.85]]}}, "density": {"method": "The volume that VASP's r²SCAN+rVV10 gave after the learned potential's quench.", "known_error": "It was 4% from the measured density (root mean square) in 45 oxide glasses and dense films.", "g_per_cm3": 8.55}, "thermal_conductivity": {"method": "Calculated by the harmonic theory of Allen and Feldman, in r²SCAN+rVV10 without spin, by our plane-wave PAW DFT code. That relaxed the cell's atoms again at its volume, to 0.003 eV/Å, and found its force constants by perturbation theory, at 500 eV and Γ. They were interpolated to 4×4×4 wavevectors, with the long-ranged forces of the Born charges. A mode's diffusivity sums its couplings to the others by the heat flux, and we gave that sum's delta function a Gaussian's standard deviation of 1.2 meV, which is four spacings of the lower half of the modes. The modes have Bose–Einstein statistics, and the structure is frozen at every temperature. Anharmonicity, the long free paths of sound waves, any electrons' heat and a film's interfaces are left out.", "known_error": "It usually reads low, and it failed its check on films. For about 55 bulk oxide glasses at room temperature, it gave a median 0.8 of the measured value, and 0.65 to 1.1 for eight in ten. About a quarter of those were measured as diffusivities, which we multiplied by our own heat capacities. For 19 oxide and nitride films the median was 0.8 too, but that range was 0.5 to 1.6, and it predicted the changes between one laboratory's films no better than assuming none. In–Zn and In–Ga–Zn oxides read 0.45 to 0.75, and no oxide of Hf or Zr could be checked. Other temperatures are nearly unchecked, and the cold values can be much lower still, as Si₃N₄'s was at 100 K.", "at_300_k_w_per_m_k": 0.761, "along_x_y_and_z_at_300_k_w_per_m_k": [0.77, 0.737, 0.776], "by_temperature_w_per_m_k": {"100 K": 0.381, "150 K": 0.517, "200 K": 0.623, "250 K": 0.702, "300 K": 0.761, "400 K": 0.837, "500 K": 0.881, "600 K": 0.907}}, "dielectric_response": {"method": "Perturbation theory in r²SCAN+rVV10 by our DFT code, on a shifted 2×2×2 mesh, with the ions' part from the harmonic modes at Γ. One soft mode can dominate that part in a cell.", "known_error": "These weren't themselves checked against measurements. In 356 oxide cells both constants were a median 2% above those of a method in VASP, whose static constant erred by about 25% against measured oxides. That one was 1.6 to 1.8 times too high for five of nine films with much La or Zr, and only 0.4 to 0.6 of the four highest measured constants, those of Nb₂O₅, SrTa₂O₆, LaLuO₃ and a bismuth borate.", "electronic_dielectric_constant": 5.31, "static_dielectric_constant": 22.8, "mean_born_charges_e": {"Hf": 4.83, "N": -3.11, "O": -2.58, "Si": 3.51, "Zr": 5.04}}, "run_times": ["r²SCAN+rVV10 relaxation, perturbation theory with a field and Allen–Feldman sums in our DFT code (101 atoms): 845 s on 16 vCPUs (AMD EPYC)."]}